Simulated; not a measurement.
{"film": "amorphous In–Ga–Zn oxide (In:Ga:Zn = 5:1:6)", "defect": "an oxygen vacancy", "method": "Plane-wave PAW DFT in VASP 6.6.1, with the potentials In_d, Ga_d_GW, Zn, O and H, at 450 eV, in a periodic amorphous cell of about 72 metal atoms, made self-consistent at the one k-point (¼, ¼, ¼). Each run begins with a rough one in PBEsol, which in a charged cell gives a BRMIX warning, as it starts from neutral atoms. Every run is a single point at a structure that r²SCAN relaxed in our DFT code, in a cell that a learned potential had quenched. A defect's structure is a minimum from a search about one site. It needn't be the lowest there, nor its charge the stable one. The cell has one defect for about 100 O, and a uniform background cancels any charge. Its O are matched to the perfect film's by the least movement, which also names any vacant site, and a distance from the defect is from the nearest of that site and its H. r²SCAN and LAK are meta-GGAs, and HSE06 is a screened hybrid. A quadrupole coupling, as NMR sees it, is C_Q = eQV_zz/h, where V_zz is the largest principal value in size of the electric field gradient at the nucleus, with the atoms at rest and no spin. η is that tensor's asymmetry, from 0 to 1, and near 1 the sign of C_Q means little. Q is 2.85783 for ²H, −25.58 for ¹⁷O, 772 for ¹¹⁵In, 107 for ⁷¹Ga and 122 for ⁶⁷Zn, in mb (Pyykkö, Mol. Phys. 116, 1328, 2018), the last good to 8%. The cores are frozen, so their polarisation is left out. The atoms described are any H, any hydroxyl's O, the nearest metal to any H on metal and, where electrons are trapped, the nearby metal or pair of metals whose spheres gain most s electrons in r²SCAN. Beside an H, those must also match the metals that hold the electrons in our DFT code. If that leaves no O or no metal, the most changed one is added, which is that within 4 Å whose 1s level the defect moves most, up or down. In, Ga and Zn count as bonded to O within 2.65, 2.35 and 2.5 Å, and to H within 2.45, 2.2 and 2.25, and H to O within 1.3.", "film's_making": "The film is modelled by 7 cubic, periodic and stoichiometric cells of 162 atoms, with no surface and no hydrogen of their own. A learned potential cooled each from a melt, at 10 K/ps from 1,900 to 700 K, at no pressure. 1 more of this film's cells was dropped for beginning to crystallise. r²SCAN relaxed the cells to zero pressure, though a cube keeps a shear stress of about 1 GPa, and aged them: it put a vacancy (neutral, and +2) or a proton at each O, or a hydride beside each metal atom, relaxed, undid that and relaxed again, and kept any form that was over 0.04 eV lower with no O–O or metal–metal bond. A wider search can still find lower ones. A sputtered or ALD film isn't made so, and its structure may differ.", "known_errors": "Against PySCF's r²SCAN with all electrons in 11 small molecules, the gradients at In, Ga and Zn were on average 10 to 12% too small with the usual potentials, and 2 to 4% with semicore ones, which free the next s and p shells. With either they were about 4% too small at O, and 3% too large at H. In four cells of amorphous InGaZnO₄, semicore potentials raised In's by 10%, Ga's by 9% and Zn's by 4%. No value here is corrected for that. In five defects' cells with the usual potentials, a cutoff of 600 eV or four k-points moved an element's in r²SCAN by under 1% on average. No larger cell was tried, and no second code has repeated a film.", "lab_check": "Against seven measured couplings of Zn, Ga and O in crystalline oxides and hydroxides, r²SCAN's median miss was 20%, which misses our bar of 15%, LAK's 20% and HSE06's 18%. r²SCAN's were 20 to 26% too small at three Ga, 43% at the one Zn, and up to 17% too large at three O. With semicore potentials, which we tried afterwards, its median miss was 18%. We found none at In or H, or in a film.", "series": "Quadrupole couplings: oxygen vacancies in amorphous In–Ga–Zn oxide (In:Ga:Zn = 5:1:6)", "cell": {"name": "cell 4, site 100", "atoms_with_no_defect": "In30 Ga6 Zn36 O90", "side_Å": 12.75, "film's_density_g/cm³": 6.14}, "charge": "+2", "metals_about_the_vacant_site_in_the_perfect_film": "In2Zn2", "atoms_within_4_Å_of_the_defect_or_described_below,_by_their_numbers_in_this_cell,_xyz_in_Å": "the vacant site: 0.00 0.00 0.00; O 79: -0.40 -1.70 0.36; Zn 49: 0.94 -0.80 1.45; In 19: -0.19 -1.45 -1.68; In 10: 0.62 2.07 -0.88; O 85: 0.18 0.66 -2.40; Zn 52: -2.47 0.72 -0.05; O 156: -1.53 2.17 -0.86; O 78: -2.21 -0.59 -1.65; O 89: 1.11 2.36 1.13; O 111: 2.75 -0.56 0.80; O 139: 1.94 -1.37 -1.80; Ga 33: 3.02 -0.17 -0.97; O 99: 0.55 0.10 3.13; O 92: -2.66 0.14 1.83; O 153: 2.83 1.68 -0.94; In 25: -1.87 1.08 -3.01; In 2: -1.38 0.77 3.39; O 146: 1.17 -2.48 2.56; In 12: -0.50 -3.40 1.68; Ga 30: -3.00 -1.73 1.99; Zn 51: 1.37 -0.15 -3.75", "nuclei": [{"nucleus": "¹⁷O of atom 156", "is": "the most changed O within 4 Å", "neighbours_(and_how_many_O_each_metal_has)": "Zn at 1.91 Å (4 O), In at 2.15 Å (5 O), In at 2.35 Å (6 O), In at 2.43 Å (6 O)", "from_the_defect_Å": 2.79, "in_the_perfect_film": "Zn at 1.93 Å (5 O), In at 2.16 Å (6 O), In at 2.22 Å (6 O), In at 2.41 Å (6 O)", "moved_from_there_Å": 0.11, "in_the_perfect_film_in_r²SCAN": {"C_Q_MHz": -2.27, "η": 0.92}, "C_Q_MHz": {"r²SCAN": 3.17, "LAK": 3.03, "HSE06": 3.27}, "η": {"r²SCAN": 0.88, "LAK": 0.86, "HSE06": 0.91}}, {"nucleus": "¹¹⁵In of atom 10", "is": "the most changed metal within 4 Å", "neighbours": "O at 2.09, 2.12, 2.12, 2.15 and 2.24 Å; nearest metal Zn at 2.95 Å", "from_the_defect_Å": 2.34, "in_the_perfect_film": "O at 2.14, 2.16, 2.20, 2.21, 2.22 and 2.26 Å; nearest metal Zn at 3.06 Å", "moved_from_there_Å": 0.12, "in_the_perfect_film_in_r²SCAN": {"C_Q_MHz": 128, "η": 0.56}, "C_Q_MHz": {"r²SCAN": -172, "LAK": -171, "HSE06": -184}, "η": {"r²SCAN": 0.94, "LAK": 0.95, "HSE06": 0.94}}], "other_atoms_within_4_Å": {"columns": "the atom (and its neighbours), its distance from the defect in Å, C_Q in MHz in the perfect film in r²SCAN, the same here in r²SCAN, LAK and HSE06, and η here in r²SCAN", "rows": ["O 79 (In2Zn, was In2GaZn) 1.78 -2.61 5.14 4.88 5.33 0.21", "Zn 49 (4 O) 1.91 23.0 18.7 19.3 19.2 0.28", "In 19 (6 O, was 5 O) 2.23 116 315 313 333 0.53", "O 85 (In3Zn, was In2Zn2) 2.50 1.41 2.30 2.18 2.38 0.90", "Zn 52 (4 O, was 5 O) 2.57 -18.2 24.9 25.3 25.4 0.88", "O 78 (In2Zn2, was In2Zn3) 2.82 1.45 1.83 1.74 1.95 0.59", "O 89 (In2Zn) 2.84 4.64 4.69 4.34 4.97 0.72", "O 111 (Ga2Zn) 2.92 5.20 5.83 5.53 5.99 0.10", "O 139 (In2GaZn) 2.98 4.04 3.60 3.38 3.81 0.27", "Ga 33 (4 O) 3.17 25.6 27.3 27.3 28.1 0.03", "O 99 (InZn3) 3.18 -3.51 2.90 2.79 -3.06 0.98", "O 92 (In2GaZn) 3.23 -2.65 2.77 2.55 2.91 0.84", "O 153 (In3Ga) 3.42 -1.95 -1.69 -1.66 -1.72 0.93", "In 25 (6 O) 3.70 -132 -135 -134 -143 0.71", "In 2 (4 O) 3.74 174 193 190 203 0.33", "O 146 (In2Zn2) 3.75 1.17 2.29 2.17 2.42 0.54", "In 12 (5 O) 3.82 229 287 282 300 0.49", "Ga 30 (4 O) 3.99 22.2 18.5 18.6 19.4 0.54", "Zn 51 (6 O, was 5 O) 4.00 -22.4 -22.4 -23.0 -23.1 0.46"]}, "run_times": ["r²SCAN ground state, with core levels and field gradients, in VASP, 2 runs (161 to 162 atoms): 558 to 754 s each on 16 vCPUs (AMD EPYC).", "LAK ground state, with core levels and field gradients, in VASP (161 atoms): 484 s on 16 vCPUs (AMD EPYC).", "HSE06 ground state, with core levels and field gradients, in VASP (161 atoms): 2,749 s on 16 vCPUs (Intel Xeon)."]}